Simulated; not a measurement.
{"formula": "CsRb2MgF5", "space_group": "Immm", "property": "electric field gradients and quadrupole couplings", "method": {"name": "r²SCAN", "program": "dft", "known_error": "In our tests on 74 crystals, 83 quadrupole couplings of various elements lay typically 10% from the measured ones, and within 25% four times in five, though small ones can be far off."}, "notes": ["The gradients are for atoms at rest. Vzz is the tensor's principal value of largest size. A coupling is the size of eQVzz/h, for the isotope's tabulated quadrupole moment Q (Stone, IAEA, INDC(NDS)-0833, 2021). A site's number counts its element's sites in the structure's order.", "The remaining notes are on the crystal's structure and ground state.", "The gap of a halide in r²SCAN is typically 25 to 35% too narrow, by our tests."], "values": {"sites": {"Cs": {"Vzz_1e21_V_per_m2": 14.7, "asymmetry": 0.35, "isotope": "133Cs", "quadrupole_coupling_size_MHz": 1.22, "highest_NQR_line_MHz": 0.257}, "Rb": {"Vzz_1e21_V_per_m2": -5.27, "asymmetry": 0.14, "isotope": "87Rb", "quadrupole_coupling_size_MHz": 17.0, "highest_NQR_line_MHz": 8.54}, "Mg": {"Vzz_1e21_V_per_m2": 0.57, "asymmetry": 0.45, "Vzz_axis": "along a (towards a neighbouring F)", "isotope": "25Mg", "quadrupole_coupling_size_MHz": 2.75, "highest_NQR_line_MHz": 0.796}, "F1": {"Vzz_1e21_V_per_m2": 4.76, "asymmetry": 0.04}, "F2": {"Vzz_1e21_V_per_m2": 2.37, "asymmetry": 0.07}}}, "structure": {"cell": {"a": 4.084, "b": 6.465, "c": 12.666}, "sites": [["Cs", "2a", 0, 0, 0], ["Rb", "4j", 0.5, 0, 0.2811], ["Mg", "2c", 0.5, 0.5, 0], ["F", "2d", 0.5, 0, 0.5], ["F", "8l", 0, 0.2164, 0.3853]], "relaxed_in": "r²SCAN", "starting_structure": "a calculated one from the Alexandria database"}, "ground_state": {"method": "r²SCAN", "program": "dft", "energy_above_hull_meV_per_atom": 12, "magnetic_order": "none"}, "run_times": {"this_property": ["r²SCAN single point with electric field gradients (9 atoms, 243 k-points): 8 s on 4 vCPUs (Intel Xeon)."]}}